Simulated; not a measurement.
{"formula": "BaCu2Sb2", "space_group": "C2/m", "property": "electric field gradients and quadrupole couplings", "method": {"name": "r²SCAN", "program": "dft", "known_error": "In our tests on 74 crystals, 83 quadrupole couplings of various elements lay typically 10% from the measured ones, and within 25% four times in five, though small ones can be far off."}, "notes": ["The gradients are for atoms at rest. Vzz is the tensor's principal value of largest size. A coupling is the size of eQVzz/h, for the isotope's tabulated quadrupole moment Q (Stone, IAEA, INDC(NDS)-0833, 2021).", "Spin–orbit coupling is left out, which can move the gradients at and beside Sb. In our tests it moved some heavy elements' by next to nothing, and Bi's in Bi₂Se₃ by over half."], "caution": "Some of these results are doubtful; see the notes after them.", "values": {"sites": {"Ba": {"Vzz_1e21_V_per_m2": -0.66, "asymmetry": 0.67, "isotope": "137Ba", "quadrupole_coupling_size_MHz": 3.74, "highest_NQR_line_MHz": 2.01}, "Cu": {"Vzz_1e21_V_per_m2": 1.71, "asymmetry": 0.09, "Vzz_axis": "at 87° to its shortest bond (to Sb)", "isotope": "63Cu", "quadrupole_coupling_size_MHz": 9.11, "highest_NQR_line_MHz": 4.56}, "Sb": {"Vzz_1e21_V_per_m2": 26.1, "asymmetry": 0.24, "isotope": "121Sb", "quadrupole_coupling_size_MHz": 342, "highest_NQR_line_MHz": 102}}}, "structure": {"cell": {"a": 12.234, "b": 4.483, "c": 4.687, "beta": 110.71}, "sites": [["Ba", "2a", 0, 0, 0], ["Cu", "4i", 0.2473, 0, 0.8324], ["Sb", "4i", 0.3585, 0, 0.4233]], "relaxed_in": "r²SCAN", "starting_structure": "a guess, made by putting other elements into another crystal's structure, and relaxing or resizing it with learned potentials"}, "ground_state": {"method": "r²SCAN", "program": "dft", "energy_above_hull_meV_per_atom": 0, "magnetic_order": "none"}, "notes_on_the_results": {"notes": ["By Löwdin's projections, Cu's d orbitals hold 9.77 electrons, and dxy + dx²−y² − (dxz + dyz)/2 − dz² is −0.03, with z along the axis of Vzz. These counts move charge from anions to cations, so they compare only between sites with like neighbours, and to about 0.03 electron. A positive imbalance makes Vzz more positive, but uneven p orbitals, which aren't counted, often outweigh it.", "At Ba and Sb, a coarser mesh of k-points may change the gradient by up to a quarter, or by 0.04 × 10²¹ V/m² where it is small."]}, "run_times": {"this_property": ["r²SCAN single point with electric field gradients, 2 runs (5 atoms): 15 s (3,240 k-points) and 31 s (1,620 k-points) on 16 vCPUs.", "r²SCAN single point (5 atoms, 880 k-points): 55 s on 4 vCPUs (Intel Xeon).", "Together these used 16 vCPU-minutes."]}}